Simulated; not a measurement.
{"material": "amorphous SiO₂/largely crystalline HfO₂ with an oxide layer of 75% V and 25% Sr", "family": "dipole layers between amorphous silica and largely crystalline hafnia", "design": {"dopant": "V", "codopant": "Sr", "share": 25}, "added_cations_1e14_per_cm2": {"Sr": 1.81, "V": 5.44}, "method": "Learned potentials made this structure. NEP89 quenched the two films, and PET-MAD relaxed them, and then, with every mass set to 25 u, melted the middle of the stack at 5000 K, held it at 3200 K for 4.5 ps, cooled it to 1400 K in 9 ps and then to 100 K, and relaxed it. r²SCAN at 500 eV (PAW, Γ point, dipole correction) then relaxed it for up to 12 steps, towards 0.12 eV/Å. Atoms tagged 0 stayed where the potentials put them, and those tagged 2 moved as one body. The undoped stacks' and crystalline oxides' values were calculated beforehand in the DFT code, with the same PAW files. A threshold shift is the vacuum step of a blank, which is the same stack with a layer of HfO₂, less this stack's.", "check_against_measurements": "This method missed its check: for six elements, differences between mean shifts were 0.32 V off, where 0.25 was allowed and predicting no change gives 0.44. That supports a large change's direction, and not its size. The other quantities are unchecked. Measured with Sr alone, in other stacks: the most negative of five caps of unknown dose (Kirsch et al., Applied Physics Letters, 2008), whose shifts were 0.25 to 0.6 V in size (Sivasubramani et al., VLSI Symposium 2007). No measured shift was compared for V.", "limits": "There is no silicon channel, gate metal or fixed charge, and the layer was put at the interface by hand. The potentials have no explicit long-range electrostatics. PET-MAD's energies favour large dipoles more than r²SCAN's do, so it probably exaggerates differences between layers. The slab's free faces can set its gap. The melt's height is fixed by an assumed volume for each oxide, which the added thickness mostly repeats.", "note": "This is one small glass. Its step scatters from glass to glass by 0.6 to 1.2 V, depending on the layer, so only the mean of many is a prediction. A state's shares are as the DFT code divides it among the atoms, and another division would give other shares.", "zero_of_the_shifts": "The blank only adds HfO₂ to HfO₂, which should shift nothing, yet its vacuum step lies 0.26 ± 0.05 V from that of the stack with no layer, for an unknown cause. So the zero of these shifts is unsure by about that much, and those from the blank were mostly more negative than the measured ones.", "threshold_shift_of_all_cells_V": {"mean": -0.378, "standard_error": 0.071, "cells": 126, "mean_from_the_stack_with_no_layer": -0.111}, "r2SCAN": {"vacuum_step_hafnia_less_silica_eV": -0.689, "slab_gap_eV": 1.744, "highest_filled_state_shares": {"Si": 0.0, "O": 0.96, "Hf": 0.04, "V": 0.0, "Sr": 0.0}, "lowest_empty_state_shares": {"Si": 0.0, "O": 0.23, "Hf": 0.03, "V": 0.74, "Sr": 0.0}, "threshold_shift_V": -1.152, "largest_force_left_eV_per_angstrom": 0.046, "dopants": {"Sr": {"effective_coordination_number": 5.78, "oxygen_bond_angstrom": 2.566, "share_of_its_oxygens_on_Si": 0.33, "share_of_its_oxygens_on_Hf": 0.5}, "V": {"effective_coordination_number": 4.15, "oxygen_bond_angstrom": 1.75, "share_of_its_oxygens_on_Si": 0.25, "share_of_its_oxygens_on_Hf": 0.54}}, "Si_O_Si_bridges": 43, "oxygens_on_one_Si": 10, "O_O_bonds": 0}, "structure_from_the_learned_potentials": {"cell_angstrom": [10.5, 10.5, 30.0], "elements": "Si O O O O Si Si O O O Si O Si O O Si Si O Si Si O O O O O O O Si O O Si O O O O O O O Si O Si Si O O Si O Si O O O O Si O O O O Si O O O Si O O Si O O Si O O Si Si Si O O O O Hf O O Hf Hf O O O O O Hf O O O O O Hf O O O Hf O O O O O O Hf O O Hf Hf Hf O O O O O Hf O O Hf Hf Hf O O Hf O O Hf O O O O Hf Hf O O Hf O Hf O Hf Hf O Hf Hf O V O O V O O O O V O V V O O O O O Sr O Sr O O V O O", "tags": "1111101001001000110101010100110100111100100110101001001000011110010110111121112112111211121211222122111121221212211111122222212121221122221222221111111111111111111111111", "positions_angstrom": [[9.863, 2.833, 12.637], [6.211, 4.542, 12.612], [3.003, 8.673, 11.044], [8.384, 7.858, 10.659], [6.794, 1.698, 12.765], [1.683, 9.349, 6.03], [9.192, 6.776, 9.744], [3.358, 4.165, 8.626], [4.925, 0.256, 5.788], [8.846, 3.245, 13.758], [9.61, 0.079, 6.215], [5.833, 0.377, 8.255], [3.998, 1.374, 11.33], [0.012, 7.313, 8.907], [5.95, 8.423, 5.459], [5.747, 9.278, 8.525], [8.053, 2.098, 10.134], [4.512, 2.717, 12.065], [7.364, 8.308, 6.303], [6.738, 0.327, 11.84], [2.105, 6.207, 7.874], [0.753, 1.854, 16.764], [8.967, 1.576, 6.037], [2.629, 0.274, 18.829], [4.511, 8.769, 7.579], [5.427, 8.563, 9.972], [7.072, 8.589, 7.886], [4.584, 9.181, 5.985], [6.776, 3.043, 10.557], [2.698, 0.657, 11.945], [1.116, 0.447, 8.335], [5.175, 0.257, 11.405], [8.209, 4.13, 6.727], [3.106, 8.949, 5.307], [1.226, 6.503, 12.246], [1.32, 7.897, 14.711], [9.307, 2.473, 11.111], [7.237, 9.444, 12.506], [8.014, 2.541, 6.959], [8.266, 6.064, 8.627], [5.766, 6.056, 13.082], [0.682, 6.831, 7.502], [0.907, 7.991, 6.424], [0.888, 9.491, 12.444], [8.02, 8.046, 12.244], [1.533, 2.036, 8.32], [0.739, 8.51, 18.503], [8.243, 2.182, 8.531], [1.565, 4.956, 10.192], [2.145, 10.183, 7.342], [6.48, 2.259, 6.551], [1.947, 9.882, 11.256], [10.131, 0.107, 7.772], [10.202, 5.732, 6.846], [0.504, 3.963, 12.355], [7.892, 6.78, 6.133], [8.597, 5.654, 7.077], [3.987, 2.076, 7.36], [8.492, 9.428, 5.895], [9.652, 5.658, 10.832], [0.598, 5.236, 11.419], [3.773, 6.466, 9.844], [7.661, 0.559, 10.524], [5.31, 1.259, 6.992], [0.48, 10.253, 5.336], [3.619, 1.782, 9.837], [3.064, 2.584, 8.559], [1.259, 10.33, 9.852], [7.203, 6.823, 12.92], [2.675, 5.5, 9.193], [4.266, 7.695, 10.759], [6.112, 3.046, 12.052], [8.662, 0.247, 19.07], [0.403, 7.347, 17.451], [1.925, 9.351, 22.879], [7.148, 0.29, 21.091], [5.023, 5.715, 16.702], [7.099, 5.524, 20.771], [8.923, 9.351, 22.877], [1.323, 6.229, 16.189], [1.941, 6.89, 20.599], [3.675, 9.025, 24.692], [5.002, 5.818, 18.853], [0.079, 8.015, 19.943], [0.262, 0.319, 21.017], [1.92, 1.379, 22.677], [0.233, 4.258, 19.272], [3.653, 2.66, 20.861], [0.333, 1.581, 13.177], [5.424, 4.1, 22.878], [3.661, 4.108, 17.293], [8.925, 4.103, 22.881], [5.372, 6.926, 20.529], [5.136, 8.516, 19.132], [3.674, 1.332, 24.632], [0.173, 6.584, 24.642], [3.676, 10.464, 23.161], [3.701, 5.516, 21.064], [7.174, 6.583, 24.637], [1.925, 4.103, 22.876], [7.122, 8.09, 20.825], [3.193, 6.481, 16.347], [3.647, 8.087, 20.944], [5.561, 1.805, 20.619], [0.177, 3.773, 24.691], [9.031, 5.442, 19.027], [5.424, 7.879, 24.268], [0.173, 10.466, 23.162], [7.35, 4.166, 19.037], [7.173, 3.774, 24.693], [9.721, 10.251, 14.654], [0.173, 9.027, 24.691], [8.922, 1.38, 22.681], [3.548, 0.076, 21.057], [3.658, 4.178, 19.44], [0.822, 4.445, 17.132], [0.204, 2.826, 20.708], [9.032, 1.549, 20.52], [8.801, 6.857, 20.437], [8.923, 7.88, 24.268], [8.925, 6.631, 22.683], [3.675, 6.583, 24.64], [5.423, 2.628, 24.267], [5.422, 1.378, 22.681], [0.174, 1.333, 24.634], [1.888, 1.53, 20.515], [7.172, 9.024, 24.692], [5.31, 0.35, 19.256], [5.422, 6.626, 22.684], [0.148, 5.622, 21.019], [8.924, 2.628, 24.267], [1.923, 7.88, 24.271], [2.314, 8.338, 18.992], [6.802, 4.6, 17.098], [0.174, 5.218, 23.168], [5.425, 9.35, 22.875], [3.675, 5.217, 23.166], [7.175, 1.332, 24.638], [7.026, 9.623, 19.392], [7.174, 5.215, 23.166], [1.923, 6.631, 22.687], [1.924, 2.628, 24.263], [7.175, 10.466, 23.164], [3.674, 3.774, 24.691], [1.823, 0.578, 16.911], [2.275, 3.738, 15.142], [10.484, 5.794, 14.544], [0.6, 0.052, 13.902], [9.389, 7.969, 13.1], [9.016, 2.927, 18.708], [5.466, 5.818, 14.638], [7.368, 2.78, 20.676], [3.751, 9.542, 19.639], [8.491, 7.472, 15.79], [0.337, 7.16, 13.612], [2.238, 3.293, 16.666], [1.813, 10.496, 15.216], [5.953, 7.453, 16.779], [5.468, 3.251, 19.175], [1.969, 2.951, 18.953], [3.178, 1.577, 16.75], [8.078, 5.099, 14.998], [4.779, 6.946, 12.134], [8.91, 1.01, 16.84], [8.084, 7.86, 18.62], [0.543, 9.908, 17.709], [7.515, 8.088, 16.953], [7.243, 9.782, 17.095], [1.961, 5.502, 19.21]]}, "structure_after_r2SCAN": {"cell_angstrom": [10.5, 10.5, 30.0], "elements": "Si O O O O Si Si O O O Si O Si O O Si Si O Si Si O O O O O O O Si O O Si O O O O O O O Si O Si Si O O Si O Si O O O O Si O O O O Si O O O Si O O Si O O Si O O Si Si Si O O O O Hf O O Hf Hf O O O O O Hf O O O O O Hf O O O Hf O O O O O O Hf O O Hf Hf Hf O O O O O Hf O O Hf Hf Hf O O Hf O O Hf O O O O Hf Hf O O Hf O Hf O Hf Hf O Hf Hf O V O O V O O O O V O V V O O O O O Sr O Sr O O V O O", "tags": "1111101001001000110101010100110100111100100110101001001000011110010110111121112112111211121211222122111121221212211111122222212121221122221222221111111111111111111111111", "positions_angstrom": [[9.848, 3.039, 12.682], [6.149, 4.665, 12.543], [2.994, 8.759, 10.953], [8.364, 8.036, 10.502], [6.782, 1.863, 12.748], [1.683, 9.349, 6.03], [9.164, 6.856, 9.714], [3.358, 4.165, 8.626], [4.925, 0.256, 5.788], [8.929, 3.382, 13.933], [9.61, 0.079, 6.215], [5.833, 0.377, 8.255], [3.994, 1.439, 11.339], [0.012, 7.313, 8.907], [5.95, 8.423, 5.459], [5.747, 9.278, 8.525], [8.038, 2.243, 10.142], [4.464, 2.806, 12.05], [7.364, 8.308, 6.303], [6.753, 0.47, 11.852], [2.105, 6.207, 7.874], [0.805, 2.75, 16.421], [8.967, 1.576, 6.037], [2.64, 1.246, 18.482], [4.511, 8.769, 7.579], [5.434, 8.606, 9.971], [7.072, 8.589, 7.886], [4.584, 9.181, 5.985], [6.691, 3.122, 10.496], [2.713, 0.695, 11.962], [1.116, 0.447, 8.335], [5.204, 0.365, 11.398], [8.209, 4.13, 6.727], [3.106, 8.949, 5.307], [1.284, 6.762, 12.11], [1.414, 8.577, 14.486], [9.21, 2.77, 11.156], [7.223, 9.563, 12.482], [8.014, 2.541, 6.959], [8.266, 6.064, 8.627], [5.804, 6.213, 12.941], [0.682, 6.831, 7.502], [0.907, 7.991, 6.424], [0.839, 9.613, 12.346], [8.021, 8.21, 12.089], [1.533, 2.036, 8.32], [0.702, 9.535, 18.226], [8.243, 2.182, 8.531], [1.549, 5.009, 10.214], [2.145, 10.183, 7.342], [6.48, 2.259, 6.551], [1.949, 9.955, 11.221], [10.131, 0.107, 7.772], [10.202, 5.732, 6.846], [0.436, 4.234, 12.452], [7.892, 6.78, 6.133], [8.597, 5.654, 7.077], [3.987, 2.076, 7.36], [8.492, 9.428, 5.895], [9.632, 5.826, 10.874], [0.602, 5.435, 11.432], [3.768, 6.497, 9.81], [7.729, 0.702, 10.58], [5.31, 1.259, 6.992], [0.48, 10.253, 5.336], [3.61, 1.789, 9.836], [3.064, 2.584, 8.559], [1.238, 10.38, 9.842], [7.254, 6.916, 12.668], [2.675, 5.5, 9.193], [4.233, 7.756, 10.698], [6.053, 3.167, 12.007], [8.604, 1.256, 18.639], [0.39, 8.379, 17.158], [1.934, 10.36, 22.513], [7.15, 1.241, 20.696], [5.103, 6.54, 16.455], [7.116, 6.51, 20.483], [8.933, 10.36, 22.512], [1.47, 7.16, 16.135], [1.957, 7.842, 20.226], [3.684, 10.034, 24.326], [5.115, 6.71, 18.569], [0.053, 9.012, 19.652], [0.258, 1.291, 20.634], [1.93, 2.387, 22.312], [0.232, 5.193, 18.926], [3.657, 3.638, 20.529], [0.342, 1.745, 12.999], [5.433, 5.108, 22.512], [3.667, 5.016, 16.986], [8.934, 5.112, 22.515], [5.41, 7.908, 20.186], [5.125, 9.435, 18.724], [3.683, 2.341, 24.266], [0.182, 7.593, 24.276], [3.685, 11.473, 22.795], [3.664, 6.522, 20.683], [7.184, 7.592, 24.271], [1.935, 5.112, 22.51], [7.13, 9.079, 20.447], [3.337, 7.458, 16.123], [3.679, 9.101, 20.593], [5.545, 2.726, 20.253], [0.186, 4.782, 24.325], [9.043, 6.404, 18.726], [5.433, 8.888, 23.902], [0.182, 11.475, 22.796], [7.359, 5.124, 18.793], [7.182, 4.782, 24.327], [9.836, 10.559, 14.633], [0.183, 10.036, 24.325], [8.931, 2.388, 22.315], [3.616, 1.085, 20.688], [3.667, 5.116, 19.11], [0.842, 5.294, 16.808], [0.211, 3.796, 20.382], [9.029, 2.509, 20.136], [8.816, 7.839, 20.1], [8.933, 8.888, 23.902], [8.935, 7.639, 22.318], [3.685, 7.592, 24.274], [5.433, 3.636, 23.901], [5.431, 2.387, 22.315], [0.183, 2.342, 24.268], [1.885, 2.5, 20.172], [7.182, 10.033, 24.326], [5.303, 1.267, 18.863], [5.431, 7.635, 22.318], [0.215, 6.598, 20.647], [8.934, 3.637, 23.901], [1.932, 8.889, 23.905], [2.291, 9.326, 18.679], [6.898, 5.459, 16.856], [0.184, 6.227, 22.802], [5.434, 10.358, 22.51], [3.684, 6.226, 22.8], [7.184, 2.341, 24.272], [7.038, 10.577, 18.968], [7.184, 6.224, 22.8], [1.932, 7.639, 22.321], [1.934, 3.637, 23.898], [7.185, 11.475, 22.798], [3.683, 4.783, 24.325], [1.88, 1.486, 16.671], [2.367, 4.59, 14.796], [10.683, 6.428, 14.497], [0.701, 0.272, 13.845], [9.398, 8.149, 12.915], [9.048, 3.904, 18.403], [5.566, 6.173, 14.501], [7.36, 3.728, 20.359], [3.783, 10.482, 19.295], [8.536, 8.139, 15.481], [0.484, 7.664, 13.404], [2.267, 4.156, 16.315], [1.902, 11.114, 15.102], [5.996, 8.306, 16.356], [5.469, 4.173, 18.842], [1.979, 3.906, 18.64], [3.224, 2.491, 16.383], [8.294, 5.675, 14.9], [4.747, 7.068, 12.074], [8.938, 1.92, 16.327], [8.067, 8.769, 18.256], [0.484, 10.935, 17.473], [7.563, 8.914, 16.556], [7.335, 10.621, 16.619], [1.976, 6.525, 18.737]]}, "run_times": ["melt and quench of 2 cells with the learned potential PET-MAD, 64 runs (169 atoms): 2,301 to 7,429 s each on 4 vCPUs (AMD EPYC, Intel Xeon).", "r²SCAN relaxation, 128 runs (169 atoms): 111 to 795 s each on 16 vCPUs (AMD EPYC, Intel Xeon).", "HSE06 single point, 4 runs (169 atoms): 723 to 1,147 s each on 16 vCPUs (AMD EPYC, Intel Xeon)."]}